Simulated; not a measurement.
{"formula": "WFe2", "space_group": "P6_3/mmc", "property": "dilute substitutional solute", "of": {"solute": "S"}, "method": {"name": "r²SCAN supercell, relaxed in a fixed cell and corrected for its strain", "program": "dft", "known_error": "In pure non-magnetic metals, plain r²SCAN missed 22 measured heats of solution by 0.13 eV on average and up to 0.5, 32 changes of volume by 0.6 Å³ and up to 3.8, with transition metals' the worst, and 18 bindings with a vacancy by 0.07 eV and up to 0.2, and all three heats at saturation were 0.3 to 0.7 eV too high; no compound was checked; no magnet was checked in this functional."}, "notes": ["One atom of S took the place of one of Fe or W in a ferromagnetic supercell of 96 atoms that repeats every 9.6 Å, and the atoms were relaxed in the fixed cell. Each of three unlike sites was calculated.", "An element's sites are numbered in the order in which the structure lists them.", "The values leave out spin–orbit coupling.", "The remaining notes are on the crystal's structure and ground state.", "r²SCAN puts the magnetic metals Cr, Fe and Co too low in energy beside many of their compounds, so one that has been made can seem unstable, most of all where that element is among its competing phases.", "r²SCAN can give a metal moments that are too large, or that the real one lacks, and can choose the wrong order."], "caution": "Some of these results are doubtful; see the notes after them.", "values": {"replaces": "Fe", "site": ["Fe", "2a", 0, 0, 0], "heat_of_solution_from_its_element_eV": 0.25, "chemical_potential_of_the_replaced_atom_for_that_heat_from_its_element_eV": 0.0, "heat_of_solution_at_saturation_eV": 1.61, "change_of_volume_Å3_per_solute_atom": -1.3}, "structure": {"cell": {"a": 4.785, "c": 7.806}, "sites": [["W", "4f", "1/3", "2/3", 0.06], ["Fe", "2a", 0, 0, 0], ["Fe", "6h", 0.8301, 0.6602, 0.25]], "relaxed_in": "r²SCAN", "starting_structure": "a calculated one from the Materials Project"}, "ground_state": {"method": "r²SCAN", "program": "dft", "energy_above_hull_meV_per_atom": 133, "magnetic_order": "ferromagnetic"}, "notes_on_the_results": {"notes": ["Its heat of solution on Fe1 is 0.25 eV, counted from orthorhombic S₈ (space group Fddd). By these energies the host lies above a mixture of other phases, and so can't grow in equilibrium. The conditions that those would set stand in for its growth, with a chemical potential, counted from the element at 0 K, of 0.00 eV for Fe. The heat would be 0.26 eV on Fe2 and 2.04 eV on W. At saturation the heat on Fe1 is 1.61 eV, with chemical potentials, counted from the elements at 0 K, of −1.36 eV for S and 0.00 eV for Fe, in equilibrium with elemental Fe, elemental W and solid WS₂ from the Materials Project. The higher the heat at saturation, the less dissolves. The host lies 133 meV per atom above its competing phases of other formulas, and is taken as level with them for the chemical potentials, which is a convention: setting them by the host and some of those phases could move a heat by many times that much.", "With the S on Fe1, relaxing moves the nearest atoms: 6 Fe by 0.03 Å inwards; 6 W by 0.04 Å outwards. The S stays on the site, and as nearest neighbours has 6 Fe at 2.38 Å and 6 W at 2.84 Å. By the cell's stress and the host's bulk modulus, each atom of S would shrink the crystal by 1.3 Å³, or 10% of a mean atom's volume. The S has next to no moment. It changes the crystal's net moment by −2.54 μB.", "On Fe2 the S would change the volume by −1.6 Å³, and has 6 Fe at 2.30 to 2.42 Å and 6 W at 2.86 Å. On W it would change the volume by +2.1 Å³, ends 0.68 Å off the site, and has 4 Fe at 2.27 to 2.60 Å and 2 W at 2.64 Å.", "No site between the atoms was calculated. Each cell was relaxed again after the S had been pushed 0.3 Å off its place, so that no symmetry could hold it. That lowered the cell's energy by 0.06 eV for the lone S on W, and the results above are for that form. A lower form may still have been missed. Zero-point motion and the entropy of vibrations are left out."]}, "run_times": {"this_property": ["Choice of a supercell: 2 s on 16 vCPUs (AMD EPYC).", "r²SCAN single point (12 atoms, 1,152 k-points, spin-polarised): 43 s on 4 vCPUs (Intel Xeon 6975P-C).", "r²SCAN single point, 5 runs (spin-polarised): from 16 s (12 atoms, 1,152 k-points) to 11 min (96 atoms, 144 k-points) on 16 vCPUs (AMD EPYC), summing to 25 min.", "r²SCAN single point (96 atoms, 144 k-points, spin-polarised): 23 min on 32 vCPUs (Intel Xeon).", "r²SCAN relaxation in a fixed cell, 10 runs (96 atoms, 18 k-points, spin-polarised): from 67 s (4 steps) to 8.2 min (6 steps) on 16 vCPUs (AMD EPYC), summing to 41 min.", "Together these used 30 vCPU-hours.", "Its runs, timed or not, include those on the perfect crystal, but not any shared ones behind its elements' energies and its competing phases."]}}